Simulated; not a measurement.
{"formula": "Fr2PdCl6", "space_group": "Fm-3m", "property": "spin–orbit splittings at the band edges", "method": {"name": "r²SCAN with spin–orbit coupling", "program": "dft", "known_error": "In our tests on 11 semiconductors with no atom heavier than tellurium, r²SCAN's split-off energies were typically 5% under the measured ones (in Carrier and Wei, arXiv:cond-mat/0403409), while its gaps are usually too narrow, and its spin splittings have had only one test against measurement (Sakano et al., arXiv:1205.3005)."}, "notes": ["The bands, and so the gap, were made self-consistent with spin–orbit coupling, with no atom moved.", "The crystal has an inversion, which with time reversal keeps every level twofold, so no band's spins are split.", "The remaining notes are on the crystal's structure and ground state.", "Nearly all the compounds of Fr from which the hull is built are copies of like elements' compounds, so a missing competing phase is likelier than usual.", "In our tests on compounds of Rh, Ir, Pd, Pt or Au with oxygen or a halogen, the gap in r²SCAN+rVV10 was typically 30 to 50% narrower than HSE06's, which may itself be too wide."], "structure": {"cell": {"a": 10.297}, "sites": [["Fr", "8c", 0.25, 0.25, 0.25], ["Pd", "4a", 0, 0, 0], ["Cl", "24e", 0.2269, 0, 0]], "relaxed_in": "r²SCAN+rVV10", "starting_structure": "a guess, made by putting other elements into another crystal's structure, with its cell estimated from like compounds, by learned potentials and a fit to DFT's volumes"}, "values": {"r²SCAN_gap_without_the_coupling_eV": 1.62, "r²SCAN_gap_with_the_coupling_eV": 1.59, "valence_top_at": "Γ", "conduction_bottom_at": "X", "valence_spin_splitting_meV": 0, "valence_spin_splitting_coefficient_α_eV_Å": 0, "conduction_spin_splitting_meV": 0, "conduction_spin_splitting_coefficient_α_eV_Å": 0}, "ground_state": {"method": "r²SCAN+rVV10", "program": "dft", "energy_above_hull_meV_per_atom": 0, "magnetic_order": "none"}, "notes_on_the_results": {"notes": ["Without the coupling, the valence edge at Γ is a threefold level. With it, the second pair of levels there lies under 1 meV lower than the first, and the third 77 meV lower. The closest fit to one threefold level has a split-off energy of 77 meV. That doesn't count as a value, since without the coupling another level lies only 231 meV beyond it, and may be among those pairs.", "Without the coupling, the conduction edge isn't a threefold level that lies clear of the other bands, so it gets no split-off energy."]}, "run_times": {"this_property": ["r²SCAN single point, 2 runs (9 atoms): 9 s (4×4×4 k-mesh) and 11 s (5×5×5 k-mesh) on 4 vCPUs (Intel Xeon).", "r²SCAN single point with band energies, 2 runs (9 atoms, 4×4×4 k-mesh): 4 s (bands at 5 k-points) and 15 s (bands at 21 k-points) on 4 vCPUs.", "r²SCAN+SOC single point with band energies (9 atoms, 4×4×4 k-mesh, with a search for the band edges): 52 s on 16 vCPUs (AMD EPYC).", "Together these used 16 vCPU-minutes."]}}